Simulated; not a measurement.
{"formula": "Hf2FeP2", "space_group": "P6_3/mmc", "property": "relaxed structure and formation energy", "method": {"name": "r²SCAN", "program": "dft", "known_error": "On magnetic metals in our tests, it missed measured formation enthalpies by 0.08 eV per atom and volumes by 2% on average. Its competing phases and elements may have used any of our builds. Put on one zero, their energies agreed within 0.13 meV per atom in nine of ten, but about one magnetic run in fifty ended in another state."}, "notes": ["A learned potential took the relaxation's first steps, and DFT finished it. No distortion of lower symmetry was looked for, except any that an order of spins or orbitals brings, so the crystal may be unstable against one.", "The values with spin–orbit coupling rest on a further run, with no atom moved and the spins started along c. All the others leave it out.", "The hull is built from a list of measured and predicted phases of these elements, in the same method. Most of those were relaxed by a learned potential and then loosely by DFT, which in a few left the potential's cell as it was.", "In our tests the cohesive energies of 22 transition metals missed by 0.4 eV per atom on average, and a compound carries its elements' errors in proportion.", "The states at the Fermi level are averaged over about 0.1 eV.", "A label such as P1 counts that element's sites, in the structure's order.", "The formation energy is relative to hcp Hf, ferromagnetic bcc Fe and black P (measured enthalpies usually start from red P or else from white P, which lies higher).", "Our list of phases has no other structure of this formula, so none was compared.", "r²SCAN puts the magnetic metals Cr, Fe and Co too low in energy beside many of their compounds, so one that has been made can seem unstable, most of all where that element is among its competing phases. In our tests, the formation energies of CoSb, Co₂P, Zr₂Co, HfCo₂, FeGe, FeSi and Cr₃Si lay about 0.1 to 0.2 eV per atom above measured ones, but those of Pt's alloys with Cr or Fe (CrPt₃, FePt, FePt₃ and Fe₃Pt) lay about as far below.", "r²SCAN can give a metal moments that are too large, or that the real one lacks, and can choose the wrong order."], "caution": "Some of these results are doubtful; see the notes after them.", "structure": {"cell": {"a": 3.881, "c": 11.941}, "sites": [["Hf", "4f", "1/3", "2/3", 0.6149], ["Fe", "2b", 0, 0, 0.25], ["P", "2a", 0, 0, 0], ["P", "2c", "1/3", "2/3", 0.25]], "relaxed_in": "r²SCAN", "before_relaxation": {"source": "a calculated one from the Alexandria database", "space_group": "P6_3/mmc", "cell": {"a": 3.915, "c": 11.647}, "sites": [["Hf", "4f", "1/3", "2/3", 0.614], ["Fe", "2b", 0, 0, 0.25], ["P", "2a", 0, 0, 0], ["P", "2c", "1/3", "2/3", 0.25]]}}, "values": {"formation_energy_eV_per_atom": -1.023, "energy_above_hull_meV_per_atom": 137, "cohesive_energy_eV_per_atom": 5.85, "band_gap_eV": 0.0, "states_at_fermi_level_per_eV_per_atom": 0.49, "unenhanced_sommerfeld_coefficient_mJ_per_K2_per_mol_of_atoms": 1.15, "density_g_per_cm3": 10.12, "volume_Å3_per_atom": 15.58, "magnetic_order": "antiferromagnetic", "kind_of_order_is_decided_in_this_method": true, "net_moment_μB_per_formula_unit": 0.0, "formation_energy_with_spin_orbit_eV_per_atom": -1.021, "band_gap_with_spin_orbit_eV": 0.0, "states_at_fermi_level_with_spin_orbit_per_eV_per_atom": 0.49, "dimensions_of_bonding": 3, "is_polar": false, "nearest_neighbours_Å": {"Fe–P": 2.24, "Hf–P": 2.63}, "neighbours": {"Hf": "6 P (3 at 2.63 and 3 at 2.76 Å), 3 Fe at 2.76 Å and 4 Hf (1 at 3.23 and 3 at 3.54 Å) [HfP₆ octahedron, angles 88 to 95°]", "Fe": "5 P (3 at 2.24 and 2 at 2.99 Å) and 6 Hf at 2.76 Å [FeP₃ trigonal plane]", "P1": "6 Hf at 2.63 Å and 2 Fe at 2.99 Å", "P2": "3 Fe at 2.24 Å and 6 Hf at 2.76 Å"}, "shortest_distances_of_other_pairs_Å": {"Fe–Fe": 3.88}, "lowest_mixture_of_other_formulas": [{"formula": "HfFeP", "space_group": "P-62m", "share_of_atoms": 0.6, "formation_energy_eV_per_atom": -0.975, "structure_is_by_analogy": true}, {"formula": "HfP", "space_group": "P6_3/mmc", "share_of_atoms": 0.4, "formation_energy_eV_per_atom": -1.437, "structure_is_from": "the Materials Project"}], "energy_above_that_mixture_meV_per_atom": 137}, "notes_on_the_results": {"notes": ["Through its 6 P, Hf shares faces with 1 Hf and 3 Fe, edges with 9 Hf, and corners with 9 Hf (Hf–P–Hf 132 to 180°) and 6 Fe. Through its 5 P, Fe shares faces with 6 Hf, and corners with 12 Hf and 8 Fe (Fe–P–Fe 120 to 180°).", "In its magnetic order, a distortion strains the crystal by up to 0.2%, which is averaged out in the structure that is given."]}, "run_times": {"relaxation_and_ground_state": ["The learned potential PET-OMat, first guess at the structure, which DFT may not use (10 atoms): 7 s on 4 vCPUs (AMD EPYC).", "r²SCAN single point, 9 runs (10 atoms): from 14 s (72 k-points, spin-polarised) to 53 s (676 k-points, spin-polarised) on 4 vCPUs (Intel Xeon), summing to 4.6 min.", "r²SCAN single point, 13 runs (spin-polarised): from 7 s (10 atoms, 784 k-points) to 47 s (40 atoms, 144 k-points, light settings) on 16 vCPUs, summing to 4.6 min.", "r²SCAN relaxation, 3 runs (spin-polarised): from 9 s (10 atoms, 400 k-points, 5 steps) to 17 s (20 atoms, 112 k-points, 7 steps) on 16 vCPUs (AMD EPYC), summing to 41 s.", "r²SCAN relaxation (10 atoms, 300 k-points, 6 steps): 26 s on 4 vCPUs (Intel Xeon).", "r²SCAN single point with band energies (20 atoms, 392 k-points, bands at 150 k-points, spin-polarised): 42 s on 16 vCPUs (AMD EPYC).", "r²SCAN single point with density of states (20 atoms, 64 k-points, 512-point k-mesh for the density of states, spin-polarised): 18 s on 16 vCPUs (AMD EPYC).", "r²SCAN+SOC single point with density of states (20 atoms, 64 k-points, 512-point k-mesh for the density of states): 92 s on 16 vCPUs (AMD EPYC).", "Together these used 2.4 vCPU-hours."]}}